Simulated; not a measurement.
{"formula": "K3BiNp2Se6", "space_group": "C2/m", "property": "magnetic ordering temperature, exchange couplings and magnons", "method": {"name": "r²SCAN linear response, with a classical Monte Carlo", "program": "The DFT code and UppASD 6.0.2", "known_error": "Our tests had too few crystals with such spins to give its error."}, "notes": ["These values belong to the calculated collinear order, which may well not be the real one, and another order would have others.", "The spins are turned slightly, with all the electrons free to relax, and the energy is mapped on E = −Σ J e·e over pairs of unit vectors, so a positive J favours parallel spins.", "The response is on a k-mesh of 32 points, with 252 empty bands and a smearing of 0.05 eV.", "The Curie–Weiss temperature is much rougher than an ordering temperature, and can have the wrong sign where couplings compete.", "With the same couplings, quantum spins S would have mean-field and Curie–Weiss temperatures (S + 1)/S times as large as these classical ones.", "The remaining notes are on the crystal's structure and ground state.", "A partly filled 5f shell has several states in r²SCAN, and a calculation can end in one that is up to 0.1 eV per atom above the lowest, with another gap and another ranking of the magnetic orders.", "The ground state's moments on neptunium are the spins alone, without the orbital moments that spin–orbit coupling brings. The real moments on neptunium, and their order, may be quite different, or they may vanish.", "r²SCAN puts the filled 5f levels of neptunium too high and the empty ones too low, so the real gap may be much wider than r²SCAN's.", "The ground state's band edges weren't searched for again with spin–orbit coupling, so its gap with that may be too wide. The ground state's two gaps alone don't show whether spin–orbit coupling has inverted the bands.", "With spin–orbit coupling a gap in r²SCAN+rVV10 is usually too narrow, unless the bands are inverted, so it needn't be nearer the real one than the gap without.", "r²SCAN+rVV10 can choose the wrong magnetic order, or give one to a crystal that really has none."], "caution": "Some of these results are doubtful; see the notes after them.", "values": {"neel_temperature_K": null}, "structure": {"cell": {"a": 7.474, "b": 12.863, "c": 7.944, "beta": 108.02}, "sites": [["K", "2a", 0, 0, 0], ["K", "4g", 0, 0.3354, 0], ["Bi", "2d", 0, 0.5, 0.5], ["Np", "4h", 0, 0.168, 0.5], ["Se", "4i", 0.2374, 0, 0.7127], ["Se", "8j", 0.2389, 0.3329, 0.7141]], "relaxed_in": "r²SCAN+rVV10", "starting_structure": "a calculated one from the Alexandria database"}, "ground_state": {"method": "r²SCAN+rVV10", "program": "dft", "energy_above_hull_meV_per_atom": 0, "magnetic_order": "antiferromagnetic", "kind_of_order_is_decided_in_this_method": false}, "notes_on_the_results": {"notes": ["Because of the f moments of Np, none of the figures below is given as a value.", "In this calculation it is an insulator. Its spins are Np 3.99 μB, with what they induce around them. Spin–orbit coupling is left out, and the functional describes the f moments of Np badly, so what follows may be far from the truth.", "The chief couplings in meV, each with the first atom's number of such neighbours and how their spins lie: Np–Np +2.42 (2 at 4.29 Å, parallel), +2.64 (1 at 4.32 Å, opposed), −0.26 (1 at 8.54 Å, opposed).", "All of one atom's couplings add up to: Np +2.46 meV. In such a sum each counts as positive where it favours this order. The model fades them out between 7 and 14 Å, and each sum is of the faded ones, though the chief couplings are given whole. In the model, parallel spins lie 2.3 meV per spin below this order, with the structure held.", "Cooled in UppASD, the model ends in another collinear order, 2.3 meV per spin below this order. That gain is 65.2% of the cooled state's energy. In that state the Np–Np pairs at 4.32 Å that are opposed in this order have a mean cosine of +1.00, and the Np–Np pairs at 8.54 Å that are opposed in this order have a mean cosine of +1.00.", "In a classical Monte Carlo (UppASD) the cooled state orders at 11 K, against 27 K in mean field. That state isn't the collinear order that was calculated. Couplings from small turns may not hold so far from the calculated order, so they suggest only that turning some spins would lower it. In one direction its order has next to no stiffness, since its layers or chains are hardly coupled or since couplings cancel, and a lone layer or chain of such spins never quite orders. So the Monte Carlo's figure is only an estimate: the temperature at which the order spreads across the finite sample that was simulated, or across one of its layers. Whether and where the real crystal orders would depend on its anisotropy and on quantum fluctuations, which are left out. The Curie–Weiss temperature is +27 K for these classical spins.", "In our tests this response put near neighbours' couplings up to about 4 meV too far in favour of the order that it started from. With couplings as weak as these, that can decide whether the order is stable, and raise its temperature and its magnons' energies and speeds.", "The remaining notes are on the crystal's structure and ground state.", "Its orders lie further apart than couplings of spins could put them, mostly by their fillings of the 5f orbitals, so the order is in doubt."]}, "run_times": {"this_property": ["r²SCAN single point (24 atoms, 24 k-points, spin-polarised, light settings): 2.1 min on 16 vCPUs (Intel Xeon).", "r²SCAN single point with exchange couplings (24 atoms, 32 k-points, spin-polarised): 18 min on 32 vCPUs (Intel Xeon).", "UppASD, classical Heisenberg Monte Carlo temperature scan with the model's ground state (4 spins and 120 couplings per cell, supercells of some thousands of spins): 44 s on 16 vCPUs (AMD EPYC).", "Together these used 10 vCPU-hours."]}}